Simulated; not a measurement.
{"formula": "La5Ti5O17", "space_group": "Pnnm", "property": "surface energy and work function", "of": {"face": "(1 0 0)", "termination": "O (out of 5 O), with 4 O (out of 5 O) at 0.57 Å and O at 0.74 Å beneath it as cut"}, "method": {"name": "r²SCAN on a slab", "program": "dft", "known_error": "In our r²SCAN tests on four faces of Fe and Ni, work functions were 0.25 to 1.0 eV too low, and Fe's mean surface energy matched measurement; other magnets' are untested."}, "notes": ["The slab was started in the crystal's magnetic order, and no other was tried at the face.", "The surface stress is rough: in our test on one face of a metal, it went from 0.8 to 1.9 N/m with the mesh and the thickness.", "The cut isn't flat, but goes round some atoms.", "The cut breaks 19.4 La–O (2.41 to 3.01 Å) and 6.5 Ti–O (1.93 to 2.22 Å) bonds per nm², for the two new faces together.", "The slab's atoms weren't shaken in DFT, so any distortion that orders the orbitals at the face may have been missed. In our tests with a U on six faces whose ions have a choice of orbitals, shaking lowered two surface energies, by 12 and 23%.", "The slab is bare and stoichiometric. A learned potential (PET-OMat) chose its cut and starting positions, from which r²SCAN relaxed it, with its middle held. A reconstruction may have been missed, and no other thickness was tried.", "The remaining notes are on the crystal's structure and ground state.", "The crystal's relaxation began in space group Pmn2_1 with 54 atoms in the primitive cell, and ended within 0.03 Å of the higher symmetry of space group Pnnm.", "Without a U, r²SCAN can turn an insulating oxide or halide with moments into a metal.", "r²SCAN can give a metal moments that are too large, or that the real one lacks, and can choose the wrong order."], "caution": "Some of these results are doubtful; see the notes after them.", "structure": {"cell": {"a": 5.516, "b": 31.286, "c": 3.95}, "sites": [["La", "2a", 0, 0, 0], ["La", "4g", 0.0824, 0.2126, 0], ["La", "4g", 0.4891, 0.0922, 0], ["Ti", "2c", 0, 0.5, 0], ["Ti", "4g", 0.044, 0.3222, 0], ["Ti", "4g", 0.4937, 0.5919, 0], ["O", "2d", 0, 0.5, 0.5], ["O", "4g", 0.006, 0.9164, 0], ["O", "4g", 0.1761, 0.7242, 0], ["O", "4g", 0.1966, 0.3794, 0], ["O", "4g", 0.208, 0.5512, 0], ["O", "4g", 0.2835, 0.6368, 0], ["O", "4g", 0.2942, 0.4654, 0], ["O", "4g", 0.3094, 0.2886, 0], ["O", "4g", 0.4931, 0.8284, 0]], "relaxed_in": "r²SCAN", "starting_structure": "a calculated one from the Materials Project", "slab": {"atoms": 108, "thickness_A": 11.0, "surface_cell": {"a": 3.95, "b": 31.29, "gamma": 90.0}}}, "values": {"surface_energy_J_per_m2": 1.23, "work_function_eV": 3.24, "tensile_surface_stress_averaged_over_directions_N_per_m": 1.9, "outer_atoms_move_out_from_slab_middle_A": {"O": -0.12}}, "ground_state": {"method": "r²SCAN", "program": "dft", "energy_above_hull_meV_per_atom": 0, "magnetic_order": "ferrimagnetic", "kind_of_order_is_decided_in_this_method": false}, "notes_on_the_results": {"notes": ["In r²SCAN+U (U = 1.4 eV on Ti) the crystal is a metal. Here it's relaxed and cut without the U, which our slabs keep only for closed shells, or for magnets with a clear gap. The slab's d or f electrons may still have settled in other orbitals than the crystal's, which isn't checked directly.", "The remaining notes are on the crystal's structure and ground state.", "The magnetic order is undecided, since the lowest states are too close to rank with confidence.", "The ground state's Fermi level lies about 0.5 eV above a gap of about 2.9 eV, with 2 electrons between them for every 54 atoms. A functional without exact exchange, or a high symmetry, can spread out a carrier that the real crystal traps."]}, "run_times": {"this_property": ["The learned potential PET-OMat, first guess at the structure, which DFT may not use (54 atoms): 13 s on 4 vCPUs (AMD EPYC).", "The learned potential PET-OMat, screening and relaxations of candidate slabs, 6 runs: from 9 s (at most 96 atoms) to 12 min (at most 174 atoms, 9 faces) on 16 vCPUs (AMD EPYC), summing to 23 min.", "r²SCAN relaxation in a fixed cell (54 atoms, 70 k-points, spin-polarised, cell with vacuum, 8 steps): 5.2 min on 16 vCPUs (AMD EPYC).", "r²SCAN relaxation in a fixed cell, 2 runs (108 atoms, 20 k-points, spin-polarised, cell with vacuum): 15 min (10 steps) and 26 min (7 steps) on 32 vCPUs (Intel Xeon).", "r²SCAN single point, 7 runs (54 atoms, spin-polarised): from 3.5 min (140 k-points, cell with vacuum) to 19 min (336 k-points) on 16 vCPUs, summing to 77 min.", "r²SCAN single point, 2 runs (108 atoms, 28 k-points, spin-polarised, cell with vacuum): 8.0 to 15 min each on 32 vCPUs (Intel Xeon).", "Together these used 62 vCPU-hours.", "These runs were for 3 cuts of its faces together."]}}